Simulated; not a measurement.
{"formula": "Ba4MnTaO8", "space_group": "Cmmm", "property": "surface energy and band edges", "of": {"face": "(1 1 1)", "termination": "O, with 2 Ba at 0.50 Å beneath it as cut"}, "method": {"name": "r²SCAN+U (U = 1.7 eV on Mn) on a slab, with HSE06 for the band edges that are marked so", "program": "dft", "known_error": "Magnets with a gap are untested, and on ten faces of other crystals ionisation energies were on average 0.8 eV too low in r²SCAN and 0.4 eV off in HSE06, and up to 1.7 and 1.1 too low. No slab in those tests had a U."}, "notes": ["The slab was started in the crystal's magnetic order, and no other was tried at the face.", "The band edges are the crystal's own, and leave out the face's states in the gap.", "The moments are sizes, for each element's outermost atoms, however deep those lie. Each is within a sphere whose radius is about 0.4 of its atom's shortest bond, so a change in that bond at the face changes the value by that alone.", "The cut parts a slightly buckled plane of atoms, and a face that ends in the whole plane can have very different values.", "The cut breaks 28.3 Ba–O (2.79 to 2.91 Å) and 3.5 Mn–O (2.13 Å) bonds per nm², for the two new faces together.", "In the slab's middle, the orbitals that have a U started from the crystal's own filling. Near its faces they went on from a thinner slab's, which had started from that too. The free atoms were slightly shaken. The outer ions' other fillings weren't searched, and one may lie lower.", "The slab is bare and stoichiometric. A learned potential (PET-OMat) chose its cut and starting positions, from which r²SCAN+U relaxed it, with its middle held. A reconstruction may have been missed.", "The values leave out spin–orbit coupling.", "The remaining notes are on the crystal's structure and ground state.", "In our tests on oxides, the gap in r²SCAN with a U missed measured ones by 0.5 eV on average, and was about as often too wide as too narrow.", "r²SCAN+U can choose the wrong magnetic order, or give one to a crystal that really has none."], "caution": "Some of these results are doubtful; see the notes after them.", "structure": {"cell": {"a": 5.821, "b": 13.144, "c": 5.808}, "sites": [["Ba", "4i", 0, 0.3541, 0], ["Ba", "4j", 0, 0.1431, 0.5], ["Mn", "2a", 0, 0, 0], ["Ta", "2c", 0.5, 0, 0.5], ["O", "4i", 0, 0.1477, 0], ["O", "4j", 0, 0.3464, 0.5], ["O", "8o", 0.2592, 0, 0.2582]], "relaxed_in": "r²SCAN+U (U = 1.7 eV on Mn)", "starting_structure": "a calculated one, made by putting other elements into a structure from the Materials Project or the Crystallography Open Database and relaxing it with the learned potential PET-OMat", "slab": {"atoms": 84, "thickness_A": 23.5, "surface_cell": {"a": 7.19, "b": 8.22, "gamma": 106.7}}}, "values": {"surface_energy_J_per_m2": 0.88, "ionisation_energy_eV": 2.74, "electron_affinity_eV": 1.5, "ionisation_energy_hse06_eV": 3.52, "electron_affinity_hse06_eV": 0.85, "gap_at_face_eV": 0.96, "empty_surface_states_below_conduction_bottom_eV": 0.28, "tensile_surface_stress_averaged_over_directions_N_per_m": 1.9, "outer_atoms_move_out_from_slab_middle_A": {"O": -0.04}, "moment_within_spheres_of_topmost_atoms_μB": {"Mn": 3.26}, "their_moment_within_spheres_in_the_crystal_μB": {"Mn": 3.39}}, "ground_state": {"method": "r²SCAN+U", "program": "dft", "energy_above_hull_meV_per_atom": 0, "magnetic_order": "antiferromagnetic"}, "notes_on_the_results": {"notes": ["In HSE06 the crystal and the slab may have their open shells in different states, so its band edges are less sure."]}, "run_times": {"this_property": ["The learned potential PET-OMat, first guess at the structure, which DFT may not use (28 atoms): 19 s on 4 vCPUs (Intel Xeon).", "The learned potential PET-OMat, screening and relaxations of candidate slabs, 5 runs: from 11 s (at most 96 atoms) to 5.2 min (at most 200 atoms, 6 faces) on 16 vCPUs (AMD EPYC), summing to 13 min.", "r²SCAN+U relaxation in a fixed cell, 8 runs (spin-polarised): from 48 s (28 atoms, 36 k-points, 5 steps) to 5.4 min (112 atoms, 4 k-points, cell with vacuum, 8 steps) on 16 vCPUs (AMD EPYC), summing to 14 min.", "r²SCAN+U single point, 10 runs (spin-polarised): from 15 s (28 atoms, 36 k-points) to 2.9 min (112 atoms, 4 k-points, cell with vacuum) on 16 vCPUs (AMD EPYC), summing to 10 min.", "r²SCAN+U single point with band energies, 3 runs (spin-polarised): from 11 s (28 atoms, 18 k-points, bands at 1 k-point) to 4.3 min (84 atoms, 9 k-points, bands at 20 k-points, cell with vacuum) on 16 vCPUs (AMD EPYC), summing to 8.4 min.", "HSE06 single point with band energies (28 atoms, 18 k-points, bands at 1 k-point, spin-polarised): 49 s on 16 vCPUs (AMD EPYC).", "HSE06 single point, 2 runs (56 atoms, 4 k-points, spin-polarised, cell with vacuum): 71 to 72 min each on 16 vCPUs (AMD EPYC).", "Together these used 51 vCPU-hours.", "These runs were for 3 cuts of its faces together."]}}